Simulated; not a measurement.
{"material": "amorphous Si₆₅N₃₅ at 2.403 g/cm³", "nominal_atomic_percent": {"N": 35.0, "Si": 65.0}, "how_its_cells_were_made": "Learned potentials (NEPs) cooled 6 melts of about 99 atoms (starting temperature 3200 to 3600 K) at 5.6 to 24 K/ps, at the stated density. Of several coolings of each, the amorphous one of lowest energy was annealed by the learned potential PET-MAD. The amorphous ones were 6 from NEP89. VASP, in r²SCAN+rVV10 without spin, then relaxed each glass's atoms at 0 K. Springs hindered gas molecules from forming while it was hot. The density is an input. So fast a quench leaves far more dangling bonds than a real film has, and the composition may really crystallise or unmix.", "cell": "Number 5 of 6. One cell's values scatter about the glass's.", "atoms_in_the_cell": {"N": 36, "Si": 66}, "structure": {"method": "A learned potential's quench, last relaxed in r²SCAN+rVV10 by our DFT code.", "cubic_cell_side_angstrom": 11.767, "positions_angstrom": {"N": [[9.68, 3.61, 7.01], [3.94, 7.28, 8.58], [2.32, 9.44, 8.81], [1.1, 7.24, 4.19], [1.05, 10.97, 10.27], [1.41, 7.17, 10.06], [8.3, 5.71, 8.5], [3.66, 11.73, 10.55], [2.99, 9.1, 11.64], [4.08, 3.5, 7.97], [8.5, 5.86, 5.73], [1.38, 1.55, 11.67], [6.41, 7.27, 6.91], [11.37, 5.52, 11.43], [8.13, 9.92, 11.15], [10.05, 7.66, 4.12], [1.33, 7.09, 7.2], [6.25, 7.62, 10.19], [11.61, 9.09, 5.89], [8.43, 6.29, 11.21], [9.41, 10.58, 4.57], [6.68, 0.5, 10.13], [1.5, 7.1, 1.23], [1.75, 4.34, 0.9], [3.65, 6.17, 11.26], [11.3, 5.59, 2.56], [5.31, 1.07, 0.69], [3.72, 2.98, 11.2], [6.38, 4.42, 6.93], [1.52, 4.2, 7.14], [1.86, 4.5, 9.86], [2.16, 1.85, 8.91], [11.24, 5.4, 8.56], [11.27, 5.51, 5.58], [5.84, 5.25, 9.59], [5.52, 10.04, 0.02]], "Si": [[4.79, 6.59, 9.96], [9.74, 4.65, 5.61], [0.44, 5.57, 7.08], [2.23, 7.71, 8.62], [10.92, 9.95, 7.24], [8.43, 7.14, 4.54], [8.26, 10.2, 7.83], [3.1, 11.19, 5.82], [1.31, 8.08, 5.74], [0.46, 1.44, 5.84], [9.78, 4.77, 2.09], [11.05, 10.82, 1.22], [9.79, 1.03, 10.89], [0.21, 0.29, 11.29], [0.97, 10.55, 8.59], [3.49, 8.91, 5.47], [0.57, 5.63, 1.16], [8.08, 7.39, 0.82], [7.37, 5.82, 7.02], [1.89, 3.23, 5.74], [2.75, 1.55, 10.56], [2.64, 10.27, 10.38], [4.17, 9.74, 1.16], [2.75, 1.67, 2.89], [9.65, 5.08, 11.6], [4.56, 0.33, 2.1], [9.67, 4.53, 8.51], [9.4, 11.42, 6.2], [6.76, 2.35, 10.03], [1.8, 0.68, 7.6], [9.5, 0.79, 1.55], [6.31, 0.4, 3.8], [7.05, 2.7, 3.74], [4.16, 2.54, 6.45], [8.39, 10.99, 3.09], [6.1, 4.17, 2.13], [7.77, 5.92, 2.56], [1.53, 0.11, 4.18], [2.86, 4.51, 11.29], [10.75, 2.61, 2.22], [8.17, 11.28, 10.03], [11.37, 6.45, 4.07], [4.89, 8.09, 7.31], [9.04, 9.56, 0.9], [7.28, 8.61, 6.13], [10.67, 9.31, 4.4], [0.51, 5.65, 9.95], [9.99, 2.02, 6.19], [4.15, 8.17, 3.15], [4.74, 5.43, 3.64], [5.21, 0.36, 5.95], [7.33, 6.21, 9.88], [5.68, 3.91, 8.47], [0.57, 10.04, 2.95], [9.05, 3.17, 10.31], [2.38, 7.45, 11.53], [3.33, 3.68, 4.05], [2.39, 3.56, 8.51], [5.35, 2.73, 0.14], [9.43, 2.89, 4.11], [5.75, 3.92, 5.35], [1.32, 2.65, 1.29], [5.35, 11.68, 11.15], [5.98, 10.26, 7.22], [6.71, 8.86, 11.36], [1.84, 7.99, 2.75]]}}, "density": {"method": "It's an input.", "g_per_cm3": 2.4}, "pressure": {"method": "The static pressure at that density, in r²SCAN+rVV10 by our DFT code.", "known_error": "It was within 1.5 GPa of VASP's in 19 films. It depends on the quench, and isn't a prediction of a deposited film's stress.", "gpa": -5.4}, "thermal_conductivity": {"method": "Calculated by the harmonic theory of Allen and Feldman, in r²SCAN+rVV10 without spin, by our plane-wave PAW DFT code. That relaxed the cell's atoms again at its volume, to 0.003 eV/Å, and found its force constants by perturbation theory, at 500 eV and the k-point (¼, ¼, ¼). They were interpolated to 4×4×4 wavevectors. The long-ranged forces of the Born charges are left out in this cell, where the filled and empty levels at that k-point, which may be a defect's, lie within 0.5 eV, and the levels there are smeared by 0.05 eV. A mode's diffusivity sums its couplings to the others by the heat flux, and we gave that sum's delta function a Gaussian's standard deviation of 1.3 meV, which is four spacings of the lower half of the modes. The modes have Bose–Einstein statistics, and the structure is frozen at every temperature. Anharmonicity, the long free paths of sound waves, any electrons' heat and a film's interfaces are left out.", "known_error": "It failed its check, and can read far too low. For 17 films of silicon nitride, silicon and carbon at room temperature, it gave a median 0.7 of the measured value, and 0.4 to 1.0 for eight in ten. It told them apart no better than one constant does. Hydrogenated silicon came out at a third of the measured value, and a bulk diamond-like carbon at under a tenth. Three carbon films read 0.8 to 1.5 at room temperature, and 0.4 to 0.9 at 100 K.", "cautions": ["Some of these results are doubtful; see the notes after them."], "at_300_k_w_per_m_k": 0.853, "along_x_y_and_z_at_300_k_w_per_m_k": [0.812, 0.913, 0.834], "by_temperature_w_per_m_k": {"100 K": 0.411, "150 K": 0.597, "200 K": 0.719, "250 K": 0.799, "300 K": 0.853, "400 K": 0.918, "500 K": 0.953, "600 K": 0.975}, "notes_on_the_results": {"cautions": ["In this cell, halving or doubling the Gaussian changes the value at 100 K by 14%."]}}, "run_times": ["r²SCAN+rVV10 relaxation, perturbation theory and Allen–Feldman sums in our DFT code (102 atoms): 454 s on 16 vCPUs (AMD EPYC)."]}